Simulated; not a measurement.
{"formula": "Ti4TaN4", "space_group": "I4/m", "property": "relaxed structure and formation energy", "method": {"name": "r²SCAN", "program": "dft", "known_error": "On compounds other than oxides and halides in our tests, it missed measured formation enthalpies by 0.06 eV per atom and volumes by 1.6% on average. Its competing phases and elements may have used any of our builds. Put on one zero, their energies agreed within 0.13 meV per atom in nine of ten, but about one magnetic run in fifty ended in another state."}, "notes": ["A learned potential took the relaxation's first steps, and DFT finished it. No distortion of lower symmetry was looked for, except any that an order of spins or orbitals brings, so the crystal may be unstable against one.", "The values with spin–orbit coupling rest on a further run, with no atom moved. All the others leave it out.", "The hull is built from a list of measured and predicted phases of these elements, in the same method. Most of those were relaxed by a learned potential and then loosely by DFT, which in a few left the potential's cell as it was.", "In our tests the cohesive energies of 22 transition metals missed by 0.4 eV per atom on average, and a compound carries its elements' errors in proportion.", "The states at the Fermi level are averaged over about 0.1 eV.", "The formation energy is relative to ω-Ti (lower in r²SCAN than its usual form), bcc Ta and N₂ molecules.", "Our list of phases has no other structure of this formula, so none was compared."], "values": {"formation_energy_eV_per_atom": -1.697, "energy_above_hull_meV_per_atom": 40, "cohesive_energy_eV_per_atom": 6.79, "band_gap_eV": 0.0, "states_at_fermi_level_per_eV_per_atom": 0.4, "unenhanced_sommerfeld_coefficient_mJ_per_K2_per_mol_of_atoms": 0.93, "density_g_per_cm3": 7.44, "volume_Å3_per_atom": 10.62, "magnetic_order": "none", "formation_energy_with_spin_orbit_eV_per_atom": -1.696, "band_gap_with_spin_orbit_eV": 0.0, "states_at_fermi_level_with_spin_orbit_per_eV_per_atom": 0.39, "dimensions_of_bonding": 3, "is_polar": false, "nearest_neighbours_Å": {"Ti–N": 2.07, "Ta–N": 2.13}, "neighbours": {"Ti": "5 N at 2.07 to 2.14 Å, 9 Ti at 2.92 to 3.04 Å and 3 Ta (1 at 2.97 and 2 at 3.04 Å)", "Ta": "4 N at 2.13 Å and 12 Ti (4 at 2.97 and 8 at 3.04 Å)", "N": "5 Ti at 2.07 to 2.14 Å and 1 Ta at 2.13 Å"}, "lowest_mixture_of_other_formulas": [{"formula": "Ti6N5", "space_group": "C2/m", "share_of_atoms": 0.611, "formation_energy_eV_per_atom": -1.854, "structure_is_from": "Alexandria"}, {"formula": "TiN", "space_group": "Fm-3m", "share_of_atoms": 0.222, "formation_energy_eV_per_atom": -1.943, "structure_is_from": "the Materials Project"}, {"formula": "Ta2N", "space_group": "P-31m", "share_of_atoms": 0.167, "formation_energy_eV_per_atom": -1.035, "structure_is_from": "the Materials Project"}], "energy_above_that_mixture_meV_per_atom": 40}, "structure": {"cell": {"a": 6.682, "c": 4.283}, "sites": [["Ti", "8h", 0.194, 0.3994, 0], ["Ta", "2a", 0, 0, 0], ["N", "8h", 0.1011, 0.6972, 0]], "relaxed_in": "r²SCAN", "before_relaxation": {"source": "a calculated one from the Alexandria database", "space_group": "I4/m", "cell": {"a": 6.718, "c": 4.306}, "sites": [["Ti", "8h", 0.1923, 0.398, 0], ["Ta", "2a", 0, 0, 0], ["N", "8h", 0.1013, 0.6975, 0]]}}, "notes_on_the_results": {"notes": ["Through its 5 N, Ti shares edges with 7 Ti and 1 Ta, and corners with 6 Ti (Ti–N–Ti 93 to 179°) and 3 Ta. Through its 4 N, Ta shares edges with 4 Ti, and corners with 12 Ti.", "The relaxed crystal is itself among the listed phases, one from Alexandria.", "No lower state came from starting with parallel spins."]}, "run_times": {"relaxation_and_ground_state": ["The learned potential PET-MAD, first guess at the structure, which DFT may not use (9 atoms): 12 s on 4 vCPUs (Intel Xeon).", "r²SCAN single point, 5 runs (9 atoms): from 6 s (96 k-points, spin-polarised) to 15 s (1,215 k-points) on 4 vCPUs (AMD EPYC), summing to 44 s.", "r²SCAN relaxation (9 atoms, 384 k-points, 6 steps): 8 s on 16 vCPUs (AMD EPYC).", "r²SCAN single point with band energies (9 atoms, 500 k-points, bands at 366 k-points): 7 s on 16 vCPUs (AMD EPYC).", "r²SCAN single point with density of states (9 atoms, 7×7×7 k-mesh, 14×14×14 k-mesh for the density of states): 7 s on 16 vCPUs (AMD EPYC).", "r²SCAN+SOC single point with density of states (9 atoms, 7×7×7 k-mesh, 14×14×14 k-mesh for the density of states): 21 s on 16 vCPUs (AMD EPYC).", "Together these used 15 vCPU-minutes."]}}